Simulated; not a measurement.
{"formula": "K3Cr(PO4)2", "space_group": "C2/m", "property": "relaxed structure and formation energy", "method": {"name": "r²SCAN+U (U = 1 eV on Cr)", "program": "dft", "known_error": "On oxides and halides with a U in our tests, it missed measured formation enthalpies by 0.03 eV per atom and volumes by 1% on average. Its competing phases and elements may have used any of our builds. Put on one zero, their energies agreed within 0.13 meV per atom in nine of ten, but about one magnetic run in fifty ended in another state."}, "notes": ["A learned potential took the relaxation's first steps, and DFT finished it. No distortion of lower symmetry was looked for, except any that an order of spins or orbitals brings, so the crystal may be unstable against one.", "The hull is built from a list of measured and predicted phases of these elements, in the same method. Most of those were relaxed by a learned potential and then loosely by DFT, which in a few left the potential's cell as it was.", "The energies of the metals with a U, and of O₂, F₂ and Cl₂, each have a shift that is fitted to measured formation enthalpies.", "A label such as K1 counts that element's sites, in the structure's order.", "The formation energy is relative to bcc K, Cr's fitted energy, black P (measured enthalpies usually start from red P or else from white P, which lies higher) and O₂'s fitted energy.", "Its gap is called direct or indirect in the zone of the magnetic cell, which is twice as large as the crystal's primitive cell and folds its bands.", "In our tests on oxides, the gap in r²SCAN with a U missed measured ones by 0.5 eV on average, and was about as often too wide as too narrow.", "r²SCAN+U can choose the wrong magnetic order, or give one to a crystal that really has none."], "values": {"formation_energy_eV_per_atom": -2.527, "energy_above_hull_meV_per_atom": 0, "band_gap_eV": 3.42, "gap_is_direct": false, "least_direct_gap_eV": 3.45, "density_g_per_cm3": 3.23, "volume_Å3_per_atom": 13.2, "magnetic_order": "antiferromagnetic", "kind_of_order_is_decided_in_this_method": true, "net_moment_μB_per_formula_unit": 0.0, "dimensions_of_bonding": 3, "is_polar": false, "nearest_neighbours_Å": {"P–O": 1.52, "Cr–O": 2.0, "K–O": 2.64}, "neighbours": {"K1": "10 O (2 at 2.82, 4 at 2.92 and 4 at 3.33 Å) and 2 K at 3.28 Å [2 more O at 3.80 Å]", "K2": "10 O at 2.64 to 3.04 Å and 2 P at 3.04 Å [1 more P at 3.15 Å]", "Cr": "6 O at 2.00 Å [CrO₆ octahedron]", "P": "4 O (1 at 1.52, 1 at 1.53 and 2 at 1.56 Å) and 2 K at 3.04 Å", "O1 and O3": "1 P at 1.53 to 1.56 Å, 1 Cr at 2.00 Å (P–O–Cr 143 to 159°) and 3 K at 2.66 to 3.04 Å", "O2": "1 P at 1.52 Å and 6 K (4 at 2.64 to 2.97 and 2 at 3.33 Å)"}, "shortest_distances_of_other_pairs_Å": {"K–Cr": 3.48}, "lowest_mixture_of_other_formulas": [{"formula": "K4P2O7", "space_group": "C2", "share_of_atoms": 0.619, "formation_energy_eV_per_atom": -2.527, "structure_is_by_analogy": true}, {"formula": "KCrP2O7", "space_group": "P2_1/c", "share_of_atoms": 0.262, "formation_energy_eV_per_atom": -2.558, "structure_is_from": "the Materials Project"}, {"formula": "Cr2O3", "space_group": "R-3c", "share_of_atoms": 0.119, "formation_energy_eV_per_atom": -2.375, "structure_is_from": "the Materials Project"}], "energy_above_that_mixture_meV_per_atom": -10}, "structure": {"cell": {"a": 9.001, "b": 5.31, "c": 7.736, "beta": 90.7}, "sites": [["K", "2a", 0, 0, 0], ["K", "4i", 0.3076, 0, 0.2311], ["Cr", "2c", 0, 0, 0.5], ["P", "4i", 0.3468, 0, 0.7021], ["O", "4i", 0.2127, 0, 0.5781], ["O", "4i", 0.2975, 0, 0.8895], ["O", "8j", 0.0551, 0.262, 0.3261]], "relaxed_in": "r²SCAN+U (U = 1 eV on Cr)", "before_relaxation": {"source": "a calculated one, made by putting other elements into a structure from the Materials Project or the Crystallography Open Database and relaxing it with the learned potential PET-OMat", "space_group": "C2/m", "cell": {"a": 9.165, "b": 5.397, "c": 7.85, "beta": 90.08}, "sites": [["K", "2a", 0, 0, 0], ["K", "4i", 0.3105, 0, 0.2315], ["Cr", "2c", 0, 0, 0.5], ["P", "4i", 0.3446, 0, 0.702], ["O", "4i", 0.2127, 0, 0.5788], ["O", "4i", 0.2947, 0, 0.8885], ["O", "8j", 0.0578, 0.2631, 0.3256]]}}, "notes_on_the_results": {"notes": ["Through its 6 O, Cr shares corners with 6 P. Through its 4 O, P shares corners with 3 Cr. That count leaves out K.", "Another structure of this formula, one built by analogy with a form of K₃LuP₂O₈, in space group P2_1/m, is level with the crystal, and has nearly the same volume.", "Occupations of the d shells' natural orbitals, out of 1 for each spin, with U = 1 eV on Cr: Cr, majority 0.98 × 3, 0.28, 0.26 and minority 0.22, 0.21, 0.10, 0.09, 0.08."]}, "run_times": {"relaxation_and_ground_state": ["The learned potential PET-OMat, first guess at the structure, which DFT may not use (14 atoms): 9 s on 4 vCPUs (AMD EPYC).", "r²SCAN+U single point, 8 runs: from 11 s (14 atoms, 72 k-points, spin-polarised, light settings) to 28 s (28 atoms, 24 k-points, spin-polarised, light settings) on 4 vCPUs (Intel Xeon), summing to 2.7 min.", "r²SCAN+U single point, 5 runs (spin-polarised): from 8 s (28 atoms, 36 k-points, light settings) to 37 s (28 atoms, 120 k-points) on 16 vCPUs, summing to 87 s.", "r²SCAN+U relaxation (14 atoms, 48 k-points, spin-polarised, 6 steps): 23 s on 16 vCPUs (Intel Xeon).", "r²SCAN+U single point with band energies, 2 runs (28 atoms, 120 k-points, spin-polarised): 45 s (bands at 15 k-points) and 60 s (bands at 114 k-points) on 16 vCPUs (Intel Xeon).", "Together these used 69 vCPU-minutes."]}}